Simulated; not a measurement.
{"formula": "Cs2RbPb2I7", "space_group": "I4/mmm", "property": "relaxed structure and formation energy", "method": {"name": "r²SCAN+rVV10", "program": "dft"}, "notes": ["A learned potential took the relaxation's first steps, and DFT finished it. No distortion of lower symmetry was looked for, except any that an order of spins or orbitals brings, so the crystal may be unstable against one.", "The values with spin–orbit coupling rest on a further run, with no atom moved. All the others leave it out. In our tests on four compounds of Pb, formation energies lay 0.12 eV per atom below measured enthalpies on average without the coupling, and 0.03 below with it.", "The hull is built from a list of measured and predicted phases of these elements, in the same method. Most of those were relaxed by a learned potential and then loosely by DFT, which in a few left the potential's cell as it was.", "Without spin–orbit coupling, which lowers free atoms of Tl, Pb, Bi and Po, the cohesive energy is too high.", "A label such as I1 counts that element's sites, in the structure's order.", "The formation energy is relative to bcc Cs, bcc Rb, fcc Pb and solid I₂.", "Our list of phases has no other structure of this formula, so none was compared.", "Without spin–orbit coupling, the gap in r²SCAN+rVV10 of a halide of Tl or Pb is typically about 10% too narrow.", "With spin–orbit coupling a gap in r²SCAN+rVV10 is usually too narrow, so it needn't be nearer the real one than the gap without."], "values": {"formation_energy_eV_per_atom": -1.215, "energy_above_hull_meV_per_atom": 67, "cohesive_energy_eV_per_atom": 2.78, "band_gap_eV": 2.02, "gap_is_direct": true, "least_direct_gap_eV": 2.02, "density_g_per_cm3": 4.53, "volume_Å3_per_atom": 50.56, "magnetic_order": "none", "formation_energy_with_spin_orbit_eV_per_atom": -1.168, "band_gap_with_spin_orbit_eV": 1.07, "least_direct_gap_with_spin_orbit_eV": 1.07, "dimensions_of_bonding": 3, "is_polar": false, "nearest_neighbours_Å": {"Pb–I": 3.13, "Cs–I": 3.77, "Rb–I": 4.27}, "neighbours": {"Cs": "9 I (1 at 3.77, 4 at 4.05 and 4 at 4.49 Å)", "Rb": "12 I (8 at 4.27 and 4 at 4.41 Å) [RbI₁₂ cuboctahedron]", "Pb": "6 I (5 at 3.13 and 1 at 3.21 Å) [PbI₆ octahedron, angles 85 to 95°]", "I1": "2 Pb at 3.21 Å (180° apart) and 4 Rb at 4.41 Å", "I2": "1 Pb at 3.13 Å and 5 Cs (1 at 3.77 and 4 at 4.49 Å)", "I3": "2 Pb at 3.13 Å (169° apart), 2 Cs at 4.05 Å and 2 Rb at 4.27 Å"}, "lowest_mixture_of_other_formulas": [{"formula": "CsPbI3", "space_group": "Pnma", "share_of_atoms": 0.729, "formation_energy_eV_per_atom": -1.196, "structure_is_from": "the Materials Project"}, {"formula": "Rb4PbI6", "space_group": "R-3c", "share_of_atoms": 0.229, "formation_energy_eV_per_atom": -1.46, "structure_is_by_analogy": true}, {"formula": "CsI", "space_group": "Pm-3m", "share_of_atoms": 0.042, "formation_energy_eV_per_atom": -1.802, "structure_is_from": "the Materials Project"}], "energy_above_that_mixture_meV_per_atom": 67}, "structure": {"cell": {"a": 6.237, "c": 31.193}, "sites": [["Cs", "4e", 0, 0, 0.1762], ["Rb", "2a", 0, 0, 0], ["Pb", "4e", 0, 0, 0.3972], ["I", "2b", 0, 0, 0.5], ["I", "4e", 0, 0, 0.297], ["I", "8g", 0, 0.5, 0.0934]], "relaxed_in": "r²SCAN+rVV10", "before_relaxation": {"source": "a calculated one from the Alexandria database", "space_group": "C2/m", "cell": {"a": 9.005, "b": 9.002, "c": 16.55, "beta": 105.73}, "sites": [["Cs", "4i", 0.1709, 0, 0.3558], ["Rb", "2a", 0, 0, 0], ["Pb", "4i", 0.3982, 0, 0.7956], ["I", "2b", 0, 0.5, 0], ["I", "4i", 0.2933, 0, 0.5972], ["I", "8j", 0.1563, 0.2512, 0.8091]]}}, "notes_on_the_results": {"notes": ["The crystal's relaxation began in space group C2/m with 12 atoms in the primitive cell, and ended within 0.03 Å of the higher symmetry of space group I4/mmm.", "Through its 6 I, Pb shares corners with 5 Pb (Pb–I–Pb 169 to 180°). That count leaves out Cs and Rb.", "No moments survive from a start with parallel spins.", "The band gap is direct, at the zone-boundary point k = (0.5, 0.5, 0). Here k is in the reciprocal axes of the conventional cell."], "on_the_method": {"known_error": "On compounds with a large volume per atom in our tests, it missed measured formation enthalpies by 0.06 eV per atom and volumes by 1.7% on average. Its competing phases and elements may have used any of our builds. Put on one zero, their energies agreed within 0.13 meV per atom in nine of ten, but about one magnetic run in fifty ended in another state."}}, "run_times": {"relaxation_and_ground_state": ["The learned potential PET-MAD, first guess at the structure, which DFT may not use (12 atoms): 20 s on 4 vCPUs (Intel Xeon).", "r²SCAN+rVV10 single point, 2 runs (12 atoms): 26 s (15 k-points) and 38 s (18 k-points, spin-polarised) on 4 vCPUs (Intel Xeon).", "r²SCAN+rVV10 relaxation, 2 runs (12 atoms): 20 s (75 k-points, 2 steps) and 23 s (18 k-points, 10 steps) on 16 vCPUs (Intel Xeon).", "r²SCAN+rVV10 single point with band energies, 3 runs (12 atoms, 18 k-points): from 5 s (bands at 14 k-points) to 23 s (bands at 34 k-points) on 16 vCPUs, summing to 38 s.", "r²SCAN+rVV10 single point with band energies (12 atoms, 18 k-points, bands at 7 k-points): 40 s on 4 vCPUs (Intel Xeon).", "r²SCAN+rVV10+SOC single point with band energies, 2 runs (12 atoms, 15 k-points): 23 s (bands at 8 k-points) and 23 s (with a search for the band edges over many further k-points) on 16 vCPUs (Intel Xeon).", "Together these used 42 vCPU-minutes."]}}